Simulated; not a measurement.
{"material": "amorphous SiO₂/largely crystalline HfO₂ with an oxide layer of 50% Lu and 50% Pa", "family": "dipole layers between amorphous silica and largely crystalline hafnia", "design": {"dopant": "Lu", "codopant": "Pa", "share": 50}, "added_cations_1e14_per_cm2": {"Lu": 3.63, "Pa": 3.63}, "method": "Learned potentials made this structure. NEP89 quenched the two films, and PET-MAD relaxed them, and then, with every mass set to 25 u, melted the middle of the stack at 5000 K, held it at 3200 K for 4.5 ps, cooled it to 1400 K in 9 ps and then to 100 K, and relaxed it. r²SCAN at 500 eV (PAW, Γ point, dipole correction) then relaxed it for up to 12 steps, towards 0.12 eV/Å. Atoms tagged 0 stayed where the potentials put them, and those tagged 2 moved as one body. The undoped stacks' and crystalline oxides' values were calculated beforehand in the DFT code, with the same PAW files. A threshold shift is the vacuum step of a blank, which is the same stack with a layer of HfO₂, less this stack's.", "check_against_measurements": "This method missed its check: for six elements, differences between mean shifts were 0.32 V off, where 0.25 was allowed and predicting no change gives 0.44. That supports a large change's direction, and not its size. The other quantities are unchecked. No measured shift was compared for Lu. No measured shift was compared for Pa.", "limits": "There is no silicon channel, gate metal or fixed charge, and the layer was put at the interface by hand. The potentials have no explicit long-range electrostatics. PET-MAD's energies favour large dipoles more than r²SCAN's do, so it probably exaggerates differences between layers. The slab's free faces can set its gap. The melt's height is fixed by an assumed volume for each oxide, which the added thickness mostly repeats.", "note": "This is one small glass. Its step scatters from glass to glass by 0.6 to 1.2 V, depending on the layer, so only the mean of many is a prediction. A state's shares are as the DFT code divides it among the atoms, and another division would give other shares.", "zero_of_the_shifts": "The blank only adds HfO₂ to HfO₂, which should shift nothing, yet its vacuum step lies 0.26 ± 0.05 V from that of the stack with no layer, for an unknown cause. So the zero of these shifts is unsure by about that much, and those from the blank were mostly more negative than the measured ones.", "threshold_shift_of_all_cells_V": {"mean": 0.011, "standard_error": 0.061, "cells": 128, "mean_from_the_stack_with_no_layer": 0.276}, "r2SCAN": {"vacuum_step_hafnia_less_silica_eV": -2.957, "slab_gap_eV": 2.05, "highest_filled_state_shares": {"Si": 0.03, "O": 0.91, "Hf": 0.0, "Pa": 0.0, "Lu": 0.06}, "lowest_empty_state_shares": {"Si": 0.0, "O": 0.09, "Hf": 0.0, "Pa": 0.9, "Lu": 0.0}, "threshold_shift_V": 0.555, "largest_force_left_eV_per_angstrom": 0.088, "dopants": {"Lu": {"effective_coordination_number": 5.32, "oxygen_bond_angstrom": 2.196, "share_of_its_oxygens_on_Si": 0.67, "share_of_its_oxygens_on_Hf": 0.38}, "Pa": {"effective_coordination_number": 5.22, "oxygen_bond_angstrom": 2.159, "share_of_its_oxygens_on_Si": 0.48, "share_of_its_oxygens_on_Hf": 0.43}}, "Si_O_Si_bridges": 38, "oxygens_on_one_Si": 20, "O_O_bonds": 0}, "structure_from_the_learned_potentials": {"cell_angstrom": [10.5, 10.5, 29.0], "elements": "Si O O O O O Si Si Si O O Si O O O O Si O Si O O Si Si O O O Si O O Si O O Si Si O Si O Si O O Si Si Si O O O O O Si O O O O O O O O O Si O O O Si O Si O Si O O O Si O Hf Hf Hf O O O O O O O O O O O O Hf Hf Hf O O Hf Hf Hf O Hf Hf O Hf Hf O O O O O Hf O O O Hf Hf O Hf O O O Hf O Hf O O O O O O O O Hf O O O O O O Hf Hf Hf O Hf O O O O Pa O O O O O Lu O O Pa Lu O O O O O Lu Lu O Pa O O O Pa", "tags": "111000101110100101011000000101000111100011001001010100101011011010010101222211222112211111121122212121211122111121112212211112222212212122211122111111111111111111111111", "positions_angstrom": [[8.356, 4.971, 11.244], [8.839, 5.179, 9.69], [4.252, 0.123, 9.568], [1.648, 9.165, 5.396], [3.771, 7.743, 5.018], [7.476, 1.032, 5.659], [5.696, 0.222, 15.075], [8.667, 5.42, 8.073], [7.064, 7.021, 13.018], [2.015, 9.738, 10.671], [1.356, 10.179, 14.639], [5.131, 8.196, 5.806], [10.284, 9.209, 12.046], [7.151, 5.95, 7.953], [3.136, 3.356, 6.962], [3.626, 6.336, 11.772], [9.757, 3.975, 6.05], [6.289, 0.792, 13.704], [4.71, 3.02, 6.934], [4.534, 3.178, 11.322], [1.995, 4.267, 9.149], [0.182, 9.459, 6.012], [2.316, 7.725, 5.715], [6.136, 0.165, 7.682], [9.752, 8.157, 5.675], [8.655, 4.036, 7.239], [6.038, 0.501, 6.122], [4.162, 10.239, 14.674], [9.465, 2.635, 5.245], [0.348, 4.708, 13.242], [4.958, 1.707, 5.996], [1.26, 6.576, 5.296], [10.224, 6.617, 5.86], [3.552, 9.375, 10.384], [2.74, 9.132, 16.47], [2.729, 10.381, 15.417], [4.491, 7.624, 18.174], [5.891, 5.716, 6.964], [1.317, 1.88, 8.263], [0.708, 3.971, 6.767], [5.485, 1.079, 8.959], [7.376, 5.344, 15.645], [0.189, 0.71, 8.422], [9.818, 6.382, 7.432], [7.773, 8.46, 12.806], [0.458, 9.828, 7.588], [9.933, 0.17, 5.297], [6.442, 1.243, 10.246], [9.016, 1.282, 6.013], [10.455, 3.502, 14.304], [6.062, 6.858, 5.79], [10.332, 0.363, 9.936], [9.345, 1.273, 7.634], [4.539, 5.926, 7.855], [3.6, 7.947, 9.586], [2.402, 7.455, 7.325], [7.289, 6.154, 11.675], [9.585, 5.311, 5.122], [0.657, 10.401, 11.269], [1.669, 4.268, 12.522], [4.741, 8.423, 7.376], [2.192, 3.803, 16.049], [9.095, 9.335, 13.168], [5.104, 2.772, 8.478], [4.014, 7.567, 12.672], [5.697, 9.625, 5.299], [1.774, 3.389, 7.832], [9.66, 5.07, 12.198], [5.662, 4.224, 6.364], [7.707, 6.224, 14.288], [3.788, 7.325, 8.132], [5.49, 7.296, 13.45], [4.388, 4.601, 23.542], [7.888, 9.854, 23.56], [6.138, 1.937, 22.445], [7.888, 0.822, 22.167], [2.905, 7.415, 20.274], [4.43, 10.348, 18.319], [6.14, 8.559, 23.929], [4.389, 3.348, 21.957], [7.892, 8.603, 21.974], [6.084, 4.783, 20.138], [7.887, 5.178, 18.493], [6.136, 5.749, 23.974], [6.135, 0.503, 23.981], [7.843, 2.34, 18.348], [6.075, 2.233, 20.224], [2.701, 6.315, 18.497], [4.42, 8.876, 19.843], [6.157, 6.248, 18.643], [6.105, 7.514, 20.292], [4.388, 0.821, 22.16], [0.089, 3.7, 16.367], [0.808, 3.719, 19.87], [4.388, 9.856, 23.557], [0.888, 0.822, 22.16], [0.888, 4.603, 23.547], [7.878, 3.677, 19.881], [4.39, 8.601, 21.973], [6.182, 1.056, 18.438], [7.886, 4.601, 23.545], [0.833, 2.46, 18.288], [2.638, 0.505, 23.978], [8.797, 4.715, 16.136], [2.608, 6.589, 16.43], [8.837, 0.385, 13.446], [2.64, 7.191, 22.454], [9.634, 3.309, 23.92], [9.634, 2.258, 20.223], [9.895, 7.258, 16.702], [4.387, 3.69, 19.839], [9.626, 6.337, 18.627], [9.641, 8.562, 23.93], [7.905, 9.002, 19.9], [2.574, 4.763, 19.871], [9.572, 10.116, 19.996], [7.889, 6.077, 22.162], [9.637, 1.94, 22.449], [6.251, 9.282, 15.639], [9.64, 7.192, 22.455], [2.64, 5.75, 23.975], [6.619, 6.597, 16.512], [0.606, 4.988, 18.04], [7.96, 10.274, 17.917], [2.658, 2.238, 20.276], [2.639, 3.31, 23.912], [0.883, 3.349, 21.963], [9.639, 0.505, 23.982], [2.638, 1.938, 22.443], [7.888, 3.35, 21.96], [3.075, 7.771, 14.026], [9.638, 5.75, 23.975], [0.89, 6.074, 22.161], [9.66, 4.832, 20.166], [0.888, 8.6, 21.973], [9.569, 1.122, 18.377], [0.888, 9.856, 23.556], [6.139, 7.192, 22.453], [6.137, 3.307, 23.914], [0.796, 8.971, 19.892], [4.422, 2.448, 18.207], [5.742, 1.303, 16.299], [4.389, 6.074, 22.156], [2.638, 8.562, 23.927], [4.193, 3.305, 15.859], [4.466, 5.071, 18.173], [7.591, 3.584, 11.611], [6.216, 10.081, 19.949], [7.893, 7.688, 18.399], [4.218, 8.978, 11.827], [0.035, 1.336, 14.076], [9.564, 8.699, 14.638], [4.424, 2.749, 14.017], [2.596, 0.964, 18.428], [8.102, 8.493, 16.378], [9.605, 7.549, 20.323], [0.913, 1.145, 12.218], [6.16, 4.279, 15.536], [0.54, 6.031, 14.223], [2.601, 9.955, 20.075], [4.453, 7.874, 15.814], [2.937, 4.542, 10.991], [0.991, 7.49, 18.607], [1.045, 7.686, 15.348], [2.775, 1.296, 16.216], [9.924, 1.81, 16.38], [0.756, 10.31, 18.207], [6.017, 2.215, 12.13]]}, "structure_after_r2SCAN": {"cell_angstrom": [10.5, 10.5, 29.0], "elements": "Si O O O O O Si Si Si O O Si O O O O Si O Si O O Si Si O O O Si O O Si O O Si Si O Si O Si O O Si Si Si O O O O O Si O O O O O O O O O Si O O O Si O Si O Si O O O Si O Hf Hf Hf O O O O O O O O O O O O Hf Hf Hf O O Hf Hf Hf O Hf Hf O Hf Hf O O O O O Hf O O O Hf Hf O Hf O O O Hf O Hf O O O O O O O O Hf O O O O O O Hf Hf Hf O Hf O O O O Pa O O O O O Lu O O Pa Lu O O O O O Lu Lu O Pa O O O Pa", "tags": "111000101110100101011000000101000111100011001001010100101011011010010101222211222112211111121122212121211122111121112212211112222212212122211122111111111111111111111111", "positions_angstrom": [[8.56, 5.187, 11.234], [8.938, 5.221, 9.667], [4.328, 0.15, 9.513], [1.648, 9.165, 5.396], [3.771, 7.743, 5.018], [7.476, 1.032, 5.659], [6.133, 0.483, 14.911], [8.667, 5.42, 8.073], [7.39, 7.284, 12.941], [2.154, 9.761, 10.569], [1.789, 10.415, 14.543], [5.131, 8.196, 5.806], [10.582, 9.322, 12.031], [7.151, 5.95, 7.953], [3.136, 3.356, 6.962], [4.077, 6.383, 11.811], [9.757, 3.975, 6.05], [6.694, 0.994, 13.508], [4.71, 3.02, 6.934], [4.674, 3.29, 11.175], [2.017, 4.323, 9.104], [0.182, 9.459, 6.012], [2.316, 7.725, 5.715], [6.136, 0.165, 7.682], [9.752, 8.157, 5.675], [8.655, 4.036, 7.239], [6.038, 0.501, 6.122], [4.593, 10.47, 14.544], [9.465, 2.635, 5.245], [0.661, 4.988, 13.08], [4.958, 1.707, 5.996], [1.26, 6.576, 5.296], [10.224, 6.617, 5.86], [3.682, 9.394, 10.308], [3.192, 9.402, 16.358], [3.169, 10.64, 15.309], [4.997, 7.977, 18.011], [5.891, 5.716, 6.964], [1.317, 1.88, 8.263], [0.708, 3.971, 6.767], [5.534, 1.118, 8.928], [7.828, 5.629, 15.525], [0.189, 0.71, 8.422], [9.818, 6.382, 7.432], [8.075, 8.735, 12.806], [0.458, 9.828, 7.588], [9.933, 0.17, 5.297], [6.501, 1.332, 10.208], [9.016, 1.282, 6.013], [10.856, 3.758, 14.142], [6.062, 6.858, 5.79], [10.386, 0.393, 9.954], [9.345, 1.273, 7.634], [4.539, 5.926, 7.855], [3.649, 7.906, 9.608], [2.402, 7.455, 7.325], [7.553, 6.451, 11.577], [9.585, 5.311, 5.122], [0.868, 10.501, 11.184], [1.903, 4.538, 12.242], [4.741, 8.423, 7.376], [2.658, 4.096, 15.867], [9.44, 9.541, 13.151], [5.104, 2.772, 8.478], [4.356, 7.697, 12.606], [5.697, 9.625, 5.299], [1.774, 3.389, 7.832], [9.888, 5.349, 12.149], [5.662, 4.224, 6.364], [8.09, 6.436, 14.131], [3.788, 7.325, 8.132], [5.827, 7.553, 13.435], [4.894, 5.045, 23.359], [8.394, 10.298, 23.377], [6.643, 2.381, 22.262], [8.394, 1.266, 21.985], [3.384, 7.846, 20.102], [4.918, 10.712, 18.156], [6.645, 9.003, 23.746], [4.895, 3.792, 21.774], [8.397, 9.047, 21.792], [6.579, 5.176, 19.981], [8.38, 5.523, 18.322], [6.641, 6.192, 23.792], [6.64, 0.947, 23.798], [8.34, 2.681, 18.18], [6.556, 2.634, 20.023], [3.223, 6.698, 18.34], [4.932, 9.269, 19.66], [6.661, 6.614, 18.498], [6.598, 7.922, 20.123], [4.894, 1.265, 21.977], [0.565, 4.019, 16.179], [1.3, 4.098, 19.678], [4.893, 10.299, 23.374], [1.393, 1.266, 21.978], [1.393, 5.047, 23.364], [8.373, 4.045, 19.696], [4.896, 9.045, 21.791], [6.678, 1.404, 18.234], [8.392, 5.045, 23.363], [1.347, 2.782, 18.131], [3.144, 0.949, 23.795], [9.245, 4.996, 15.981], [3.088, 6.87, 16.3], [9.239, 0.585, 13.487], [3.145, 7.635, 22.271], [10.14, 3.753, 23.738], [10.134, 2.656, 20.045], [10.362, 7.534, 16.572], [4.889, 4.068, 19.647], [10.122, 6.687, 18.475], [10.147, 9.006, 23.748], [8.41, 9.393, 19.72], [3.064, 5.158, 19.686], [10.074, 10.503, 19.827], [8.394, 6.521, 21.979], [10.143, 2.384, 22.266], [6.691, 9.574, 15.527], [10.145, 7.636, 22.272], [3.145, 6.194, 23.792], [7.112, 6.92, 16.373], [1.05, 5.291, 17.861], [8.449, 10.62, 17.744], [3.169, 2.647, 20.095], [3.145, 3.754, 23.73], [1.389, 3.793, 21.78], [10.145, 0.948, 23.799], [3.144, 2.382, 22.261], [8.393, 3.793, 21.777], [3.413, 7.973, 13.942], [10.143, 6.194, 23.792], [1.395, 6.518, 21.978], [10.161, 5.219, 20.016], [1.394, 9.044, 21.79], [10.065, 1.472, 18.214], [1.394, 10.3, 23.373], [6.644, 7.636, 22.271], [6.642, 3.751, 23.731], [1.302, 9.327, 19.7], [4.889, 2.798, 18.01], [6.197, 1.601, 16.106], [4.895, 6.518, 21.974], [3.144, 9.006, 23.744], [4.659, 3.609, 15.754], [4.974, 5.42, 18.002], [7.778, 3.845, 11.698], [6.727, 10.482, 19.769], [8.382, 8.028, 18.266], [4.442, 9.07, 11.719], [0.459, 1.574, 13.961], [9.988, 8.884, 14.566], [4.871, 3.008, 13.903], [3.077, 1.326, 18.294], [8.552, 8.795, 16.244], [10.118, 7.953, 20.149], [1.219, 1.271, 12.071], [6.575, 4.595, 15.486], [0.967, 6.258, 14.117], [3.098, 10.356, 19.891], [4.923, 8.151, 15.658], [3.222, 4.76, 10.742], [1.492, 7.822, 18.435], [1.499, 7.936, 15.222], [3.254, 1.573, 16.076], [10.421, 2.122, 16.235], [1.263, 10.663, 18.057], [6.197, 2.44, 12.013]]}, "run_times": ["melt and quench of 2 cells with the learned potential PET-MAD, 64 runs (168 atoms): 2,762 to 5,632 s each on 4 vCPUs (AMD EPYC, Intel Xeon).", "r²SCAN relaxation, 128 runs (168 atoms): 359 to 2,607 s each on 16 vCPUs (AMD EPYC, Intel Xeon).", "HSE06 single point, 4 runs (168 atoms): 468 to 1,078 s each on 16 vCPUs (AMD EPYC, Intel Xeon)."]}